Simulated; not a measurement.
{"formula": "Sr3LaCu2O8", "space_group": "Amm2", "property": "electric field gradients and quadrupole couplings", "method": {"name": "r²SCAN", "program": "dft", "known_error": "In our tests on 74 crystals, 83 quadrupole couplings of various elements lay typically 10% from the measured ones, and within 25% four times in five, though small ones can be far off."}, "notes": ["The gradients are for atoms at rest. Vzz is the tensor's principal value of largest size. A coupling is the size of eQVzz/h, for the isotope's tabulated quadrupole moment Q (Stone, IAEA, INDC(NDS)-0833, 2021). A site's number counts its element's sites in the structure's order."], "caution": "Some of these results are doubtful; see the notes after them.", "values": {"sites": {"Sr1": {"Vzz_1e21_V_per_m2": -1.03, "asymmetry": 0.92, "isotope": "87Sr", "quadrupole_coupling_size_MHz": 7.57, "highest_NQR_line_MHz": 1.17}, "Sr2": {"Vzz_1e21_V_per_m2": -1.38, "asymmetry": 0.14, "isotope": "87Sr", "quadrupole_coupling_size_MHz": 10.1, "highest_NQR_line_MHz": 1.69}, "Sr3": {"Vzz_1e21_V_per_m2": -1.9, "asymmetry": 0.53, "isotope": "87Sr", "quadrupole_coupling_size_MHz": 14.0, "highest_NQR_line_MHz": 2.28}, "La": {"Vzz_1e21_V_per_m2": -8.01, "asymmetry": 0.07, "isotope": "139La", "quadrupole_coupling_size_MHz": 39.9, "highest_NQR_line_MHz": 8.54}, "Cu1": {"Vzz_1e21_V_per_m2": 3.71, "asymmetry": 0.13, "Vzz_axis": "along c (towards a neighbouring O)", "isotope": "63Cu", "quadrupole_coupling_size_MHz": 19.8, "highest_NQR_line_MHz": 9.91}, "Cu2": {"Vzz_1e21_V_per_m2": 3.47, "asymmetry": 0.19, "Vzz_axis": "along c (towards a neighbouring O)", "isotope": "63Cu", "quadrupole_coupling_size_MHz": 18.5, "highest_NQR_line_MHz": 9.29}, "O1": {"Vzz_1e21_V_per_m2": 12.4, "asymmetry": 0.01, "isotope": "17O", "quadrupole_coupling_size_MHz": 7.69, "highest_NQR_line_MHz": 2.31}, "O2": {"Vzz_1e21_V_per_m2": 9.92, "asymmetry": 0.18, "isotope": "17O", "quadrupole_coupling_size_MHz": 6.14, "highest_NQR_line_MHz": 1.83}, "O3": {"Vzz_1e21_V_per_m2": 10.5, "asymmetry": 0.17, "isotope": "17O", "quadrupole_coupling_size_MHz": 6.51, "highest_NQR_line_MHz": 1.94}, "O4": {"Vzz_1e21_V_per_m2": 9.05, "asymmetry": 0.01, "isotope": "17O", "quadrupole_coupling_size_MHz": 5.6, "highest_NQR_line_MHz": 1.68}, "O5": {"Vzz_1e21_V_per_m2": 17.1, "asymmetry": 0.15, "isotope": "17O", "quadrupole_coupling_size_MHz": 10.6, "highest_NQR_line_MHz": 3.17}}}, "structure": {"cell": {"a": 5.446, "b": 5.45, "c": 12.276}, "sites": [["Sr", "2a", 0, 0, 0], ["Sr", "2a", 0, 0, 0.2795], ["Sr", "2b", 0.5, 0, 0.4963], ["La", "2b", 0.5, 0, 0.7763], ["Cu", "2a", 0, 0, 0.637], ["Cu", "2b", 0.5, 0, 0.1363], ["O", "2a", 0, 0, 0.4804], ["O", "2a", 0, 0, 0.7971], ["O", "2b", 0.5, 0, 0.296], ["O", "2b", 0.5, 0, 0.9719], ["O", "8f", 0.2543, 0.2465, 0.6405]], "relaxed_in": "r²SCAN", "starting_structure": "a guess, made by putting other elements into another crystal's structure, and relaxing or resizing it with learned potentials"}, "ground_state": {"method": "r²SCAN", "program": "dft", "energy_above_hull_meV_per_atom": 11, "magnetic_order": "none"}, "notes_on_the_results": {"notes": ["At Cu1, a coarser mesh of k-points changes the gradient by 5%.", "At Cu2, a coarser mesh of k-points changes the gradient by 6%.", "By Löwdin's projections, Cu1's d orbitals hold 9.07 electrons, and dxy + dx²−y² − (dxz + dyz)/2 − dz² is +0.12, with z along the axis of Vzz; Cu2's d orbitals hold 9.09 electrons, and dxy + dx²−y² − (dxz + dyz)/2 − dz² is +0.06, with z along the axis of Vzz. These counts move charge from anions to cations, so they compare only between sites with like neighbours, and to about 0.03 electron. A positive imbalance makes Vzz more positive, but uneven p orbitals, which aren't counted, often outweigh it.", "At Sr1, Sr2, Sr3, La, O1, O2, O3, O4 and O5, a coarser mesh of k-points may change the gradient by up to a quarter, or by 0.04 × 10²¹ V/m² where it is small.", "Where the asymmetry is near 1, Vzz's sign and axis say little.", "The remaining notes are on the crystal's structure and ground state.", "By the formula's charges, there are holes on its Cu or its anions, which r²SCAN may spread too far. So the real crystal may have moments or a gap, as most other salts with such holes do in our calculations."]}, "run_times": {"this_property": ["r²SCAN single point with electric field gradients, 2 runs (14 atoms): 15 s (504 k-points) and 26 s (1,008 k-points) on 16 vCPUs (AMD EPYC).", "r²SCAN single point (14 atoms, 480 k-points): 19 s on 16 vCPUs (AMD EPYC).", "Together these used 16 vCPU-minutes."]}}